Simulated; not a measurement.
{"series": "Guests in place of Ni at the coincidence interface of NiAl(110) with Si-terminated 3C-SiC(111)", "what_changes": "the guest", "about": "These values are gathered from the members' own records, and the series may have further members that aren't given here. A pair of members is compared in the methods that have both. The methods disagree on it if two put it in opposite orders, each by more than any stated margin, and it's otherwise too close to tell if one is within that margin. Signs are counted likewise. A percentage is null where the mean size is within the margin. Agreement between methods doesn't show that they're right.", "quantities": [{"quantity": "segregation energy, in eV: the guest's lowest form at the interface less its lowest in the bulk, so negative where it's bound", "methods_and_checks": [{"for": ["Al in place of Ni", "Si in place of Ni", "P in place of Ni", "S in place of Ni", "Cl in place of Ni", "Ti in place of Ni", "Cu in place of Ni"], "about": "r²SCAN relaxations, from a learned potential's search, with the other methods as single points on those structures, scaled to their own lattices. They're at 0 K, with one guest in a small periodic cell. A guest is kept to its named sort of site, in the bulk too, though it may prefer another. In our tests on 6 cases at interfaces, twice the area moved the lowest segregation energy by 0.04 eV on average (8% of the mean size, and at most 0.11 eV), and the change in the work of separation by 0.07 eV on average (8% of the mean size, and at most 0.18 eV). Harder searches on other potentials found a form over 0.05 eV lower, in the bulk or at the interface, in none of 20 random cases, and on the faces in 4 of 20. None of those tests had a compound wire or SiO2. Too few measurements could be compared to pass or fail our segregation energies at interfaces. Against the only one, a loosely measured enthalpy at Al's interface with Al₂O₃, r²SCAN bound the guest too weakly, by 57% of the measured size."}, {"for": ["Mn in place of Ni", "Co in place of Ni"], "about": "r²SCAN relaxations, from a learned potential's search, with the other methods as single points on those structures, scaled to their own lattices. They're at 0 K, with one guest in a small periodic cell. A guest is kept to its named sort of site, in the bulk too, though it may prefer another. In our tests on 6 cases at interfaces, twice the area moved the lowest segregation energy by 0.04 eV on average (8% of the mean size, and at most 0.11 eV), and the change in the work of separation by 0.07 eV on average (8% of the mean size, and at most 0.18 eV). Harder searches on other potentials found a form over 0.05 eV lower, in the bulk or at the interface, in none of 20 random cases, and on the faces in 4 of 20. None of those tests had a compound wire or SiO2. Too few measurements could be compared to pass or fail our segregation energies at interfaces. Against the only one, a loosely measured enthalpy at Al's interface with Al₂O₃, r²SCAN bound the guest too weakly, by 57% of the measured size."}], "members": [{"member": "Al in place of Ni", "r²SCAN": -0.66, "PBEsol": -0.71, "RPBE": -0.65}, {"member": "Si in place of Ni", "r²SCAN": -0.97, "PBEsol": -0.9, "RPBE": -0.9}, {"member": "P in place of Ni", "r²SCAN": -1.48, "PBEsol": -1.23, "RPBE": -1.34}, {"member": "S in place of Ni", "r²SCAN": -2.49, "PBEsol": -2.05, "RPBE": -2.16}, {"member": "Cl in place of Ni", "r²SCAN": -2.76, "PBEsol": -2.24, "RPBE": -2.36}, {"member": "Ti in place of Ni", "r²SCAN": -2.39, "PBEsol": -2.34, "RPBE": -2.14}, {"member": "Mn in place of Ni", "r²SCAN": -1.02, "PBEsol": -0.91, "RPBE": -0.86}, {"member": "Co in place of Ni", "r²SCAN": -0.2, "PBEsol": -0.17, "RPBE": -0.15}, {"member": "Cu in place of Ni", "r²SCAN": -0.23, "PBEsol": -0.22, "RPBE": -0.24}], "agreement": {"margin": 0.05, "PBEsol against r²SCAN": {"on_each_member's_sign": {"agree": 9, "disagree": 0}, "on_each_pair's_order": {"agree": 32, "disagree": 2, "too_close_to_tell": 2}, "mean_difference": 0.159, "mean_absolute_difference_as_percent_of_the_mean_size": 12.5, "mean_absolute_difference_in_changes_between_members_as_percent_of_their_mean_size": 19.4}, "RPBE against r²SCAN": {"on_each_member's_sign": {"agree": 9, "disagree": 0}, "on_each_pair's_order": {"agree": 33, "disagree": 0, "too_close_to_tell": 3}, "mean_difference": 0.156, "mean_absolute_difference_as_percent_of_the_mean_size": 11.6, "mean_absolute_difference_in_changes_between_members_as_percent_of_their_mean_size": 14.7}}}, {"quantity": "change in the ideal work of separation, in eV for each guest, when the interface is parted into two free faces, with the guest on the face of the wire", "methods_and_checks": [{"for": ["Al in place of Ni", "Si in place of Ni", "P in place of Ni", "S in place of Ni", "Cl in place of Ni", "Ti in place of Ni", "Cu in place of Ni"], "about": "r²SCAN relaxations, from a learned potential's search, with the other methods as single points on those structures, scaled to their own lattices. They're at 0 K, with one guest in a small periodic cell. A guest is kept to its named sort of site, in the bulk too, though it may prefer another. In our tests on 6 cases at interfaces, twice the area moved the lowest segregation energy by 0.04 eV on average (8% of the mean size, and at most 0.11 eV), and the change in the work of separation by 0.07 eV on average (8% of the mean size, and at most 0.18 eV). Harder searches on other potentials found a form over 0.05 eV lower, in the bulk or at the interface, in none of 20 random cases, and on the faces in 4 of 20. None of those tests had a compound wire or SiO2. This sort missed its lab check, of the sign of a guest's effect on adhesion. With the guest in the lowest form that counted on either face, r²SCAN (in some cases r²SCAN+rVV10) had the right sign in 12 of 13 cases where it lowers a measured adhesion, and in 6 of 11 where it raises one (3 of 11 before we found values on oxides' faces unsound, and stopped counting them). With the guest kept on the wire's face those were 9 of 13 and 9 of 11. Most of the measurements are loose, and a bare face can be far more reactive than a real one."}, {"for": ["Mn in place of Ni", "Co in place of Ni"], "about": "r²SCAN relaxations, from a learned potential's search, with the other methods as single points on those structures, scaled to their own lattices. They're at 0 K, with one guest in a small periodic cell. A guest is kept to its named sort of site, in the bulk too, though it may prefer another. In our tests on 6 cases at interfaces, twice the area moved the lowest segregation energy by 0.04 eV on average (8% of the mean size, and at most 0.11 eV), and the change in the work of separation by 0.07 eV on average (8% of the mean size, and at most 0.18 eV). Harder searches on other potentials found a form over 0.05 eV lower, in the bulk or at the interface, in none of 20 random cases, and on the faces in 4 of 20. None of those tests had a compound wire or SiO2. This sort missed its lab check, of the sign of a guest's effect on adhesion. With the guest in the lowest form that counted on either face, r²SCAN (in some cases r²SCAN+rVV10) had the right sign in 12 of 13 cases where it lowers a measured adhesion, and in 6 of 11 where it raises one (3 of 11 before we found values on oxides' faces unsound, and stopped counting them). With the guest kept on the wire's face those were 9 of 13 and 9 of 11. Most of the measurements are loose, and a bare face can be far more reactive than a real one."}], "members": [{"member": "Al in place of Ni", "note": "In r²SCAN, PBEsol and RPBE, on the faces, the cell without the guest is magnetic, and the guest can change its moments. ", "r²SCAN": -0.55, "PBEsol": -0.52, "RPBE": -0.43}, {"member": "Si in place of Ni", "note": "In r²SCAN, PBEsol and RPBE, on the faces, the cell without the guest is magnetic, and the guest can change its moments. ", "r²SCAN": -0.41, "PBEsol": -0.4, "RPBE": -0.31}, {"member": "P in place of Ni", "note": "In r²SCAN, PBEsol and RPBE, on the faces, the cell without the guest is magnetic, and the guest can change its moments. ", "r²SCAN": -0.54, "PBEsol": -0.48, "RPBE": -0.39}, {"member": "S in place of Ni", "note": "In r²SCAN, PBEsol and RPBE, on the faces, the cell without the guest is magnetic, and the guest can change its moments. ", "r²SCAN": -1.08, "PBEsol": -1.0, "RPBE": -0.94}, {"member": "Cl in place of Ni", "note": "In r²SCAN, PBEsol and RPBE, on the faces, the cell without the guest is magnetic, and the guest can change its moments. ", "r²SCAN": -2.28, "PBEsol": -2.12, "RPBE": -2.11}, {"member": "Ti in place of Ni", "note": "In r²SCAN, PBEsol and RPBE, on the faces, the cell without the guest is magnetic, and the guest can change its moments. ", "r²SCAN": 1.4, "PBEsol": 1.51, "RPBE": 1.39}, {"member": "Mn in place of Ni", "r²SCAN": 0.41, "PBEsol": 0.82, "RPBE": 0.56}, {"member": "Co in place of Ni", "r²SCAN": 0.25, "PBEsol": 0.2, "RPBE": 0.19}, {"member": "Cu in place of Ni", "note": "In r²SCAN, PBEsol and RPBE, on the faces, the cell without the guest is magnetic, and the guest can change its moments. ", "r²SCAN": -0.14, "PBEsol": -0.14, "RPBE": -0.12}], "agreement": {"margin": 0.05, "PBEsol against r²SCAN": {"on_each_member's_sign": {"agree": 9, "disagree": 0}, "on_each_pair's_order": {"agree": 35, "disagree": 0, "too_close_to_tell": 1}, "mean_difference": 0.09, "mean_absolute_difference_as_percent_of_the_mean_size": 12.9, "mean_absolute_difference_in_changes_between_members_as_percent_of_their_mean_size": 12.1}, "RPBE against r²SCAN": {"on_each_member's_sign": {"agree": 9, "disagree": 0}, "on_each_pair's_order": {"agree": 35, "disagree": 0, "too_close_to_tell": 1}, "mean_difference": 0.0867, "mean_absolute_difference_as_percent_of_the_mean_size": 13.0, "mean_absolute_difference_in_changes_between_members_as_percent_of_their_mean_size": 8.0}}}, {"quantity": "change in the ideal work of separation, in eV for each guest, when the interface is parted into two free faces, with the guest on the face of the other material", "methods_and_checks": [{"for": ["Al in place of Ni", "Si in place of Ni", "P in place of Ni", "S in place of Ni", "Cl in place of Ni", "Ti in place of Ni", "Cu in place of Ni"], "about": "r²SCAN relaxations, from a learned potential's search, with the other methods as single points on those structures, scaled to their own lattices. They're at 0 K, with one guest in a small periodic cell. A guest is kept to its named sort of site, in the bulk too, though it may prefer another. In our tests on 6 cases at interfaces, twice the area moved the lowest segregation energy by 0.04 eV on average (8% of the mean size, and at most 0.11 eV), and the change in the work of separation by 0.07 eV on average (8% of the mean size, and at most 0.18 eV). Harder searches on other potentials found a form over 0.05 eV lower, in the bulk or at the interface, in none of 20 random cases, and on the faces in 4 of 20. None of those tests had a compound wire or SiO2. This sort missed its lab check, of the sign of a guest's effect on adhesion. With the guest in the lowest form that counted on either face, r²SCAN (in some cases r²SCAN+rVV10) had the right sign in 12 of 13 cases where it lowers a measured adhesion, and in 6 of 11 where it raises one (3 of 11 before we found values on oxides' faces unsound, and stopped counting them). With the guest kept on the wire's face those were 9 of 13 and 9 of 11. Most of the measurements are loose, and a bare face can be far more reactive than a real one."}, {"for": ["Mn in place of Ni", "Co in place of Ni"], "about": "r²SCAN relaxations, from a learned potential's search, with the other methods as single points on those structures, scaled to their own lattices. They're at 0 K, with one guest in a small periodic cell. A guest is kept to its named sort of site, in the bulk too, though it may prefer another. In our tests on 6 cases at interfaces, twice the area moved the lowest segregation energy by 0.04 eV on average (8% of the mean size, and at most 0.11 eV), and the change in the work of separation by 0.07 eV on average (8% of the mean size, and at most 0.18 eV). Harder searches on other potentials found a form over 0.05 eV lower, in the bulk or at the interface, in none of 20 random cases, and on the faces in 4 of 20. None of those tests had a compound wire or SiO2. This sort missed its lab check, of the sign of a guest's effect on adhesion. With the guest in the lowest form that counted on either face, r²SCAN (in some cases r²SCAN+rVV10) had the right sign in 12 of 13 cases where it lowers a measured adhesion, and in 6 of 11 where it raises one (3 of 11 before we found values on oxides' faces unsound, and stopped counting them). With the guest kept on the wire's face those were 9 of 13 and 9 of 11. Most of the measurements are loose, and a bare face can be far more reactive than a real one."}], "members": [{"member": "Al in place of Ni", "note": "In r²SCAN, PBEsol and RPBE, on the faces, the cell without the guest is magnetic, and the guest can change its moments. ", "r²SCAN": -1.05, "PBEsol": -1.34, "RPBE": -1.13}, {"member": "Si in place of Ni", "note": "In r²SCAN, PBEsol and RPBE, on the faces, the cell without the guest is magnetic, and the guest can change its moments. ", "r²SCAN": -1.17, "PBEsol": -1.36, "RPBE": -1.18}, {"member": "P in place of Ni", "note": "In r²SCAN, PBEsol and RPBE, on the faces, the cell without the guest is magnetic, and the guest can change its moments. ", "r²SCAN": -1.75, "PBEsol": -1.95, "RPBE": -1.75}, {"member": "S in place of Ni", "note": "In r²SCAN, PBEsol and RPBE, on the faces, the cell without the guest is magnetic, and the guest can change its moments. ", "r²SCAN": -1.67, "PBEsol": -1.94, "RPBE": -1.65}, {"member": "Cl in place of Ni", "note": "In r²SCAN, PBEsol and RPBE, on the faces, the cell without the guest is magnetic, and the guest can change its moments. ", "r²SCAN": -3.2, "PBEsol": -3.08, "RPBE": -3.07}, {"member": "Ti in place of Ni", "note": "In r²SCAN, PBEsol and RPBE, on the faces, the cell without the guest is magnetic, and the guest can change its moments. ", "r²SCAN": 1.28, "PBEsol": 1.23, "RPBE": 1.19}, {"member": "Mn in place of Ni", "r²SCAN": 0.74, "PBEsol": 1.03, "RPBE": 0.72}, {"member": "Co in place of Ni", "r²SCAN": 1.44, "PBEsol": 1.44, "RPBE": 1.24}, {"member": "Cu in place of Ni", "note": "In r²SCAN, PBEsol and RPBE, on the faces, the cell without the guest is magnetic, and the guest can change its moments. ", "r²SCAN": 1.01, "PBEsol": 0.75, "RPBE": 0.63}], "agreement": {"margin": 0.05, "PBEsol against r²SCAN": {"on_each_member's_sign": {"agree": 9, "disagree": 0}, "on_each_pair's_order": {"agree": 33, "disagree": 1, "too_close_to_tell": 2}, "mean_difference": -0.0944, "mean_absolute_difference_as_percent_of_the_mean_size": 12.5, "mean_absolute_difference_in_changes_between_members_as_percent_of_their_mean_size": 11.9}, "RPBE against r²SCAN": {"on_each_member's_sign": {"agree": 9, "disagree": 0}, "on_each_pair's_order": {"agree": 33, "disagree": 1, "too_close_to_tell": 2}, "mean_difference": -0.07, "mean_absolute_difference_as_percent_of_the_mean_size": 7.0, "mean_absolute_difference_in_changes_between_members_as_percent_of_their_mean_size": 8.4}}}]}